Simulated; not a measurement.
{"formula": "VAl", "space_group": "Cmmm", "property": "electric field gradients and quadrupole couplings", "method": {"name": "r²SCAN", "program": "dft", "known_error": "In our tests on 74 crystals, none a known magnet or with a U, 83 quadrupole couplings lay typically 10% from the measured ones, but small ones can be far off, and in four salts with nearly degenerate d orbitals Fe's Mössbauer splittings were mostly 1.6 to 3 times too large."}, "notes": ["The gradients are for atoms at rest. Vzz is the tensor's principal value of largest size. A coupling is the size of eQVzz/h, for the isotope's tabulated quadrupole moment Q (Stone, IAEA, INDC(NDS)-0833, 2021).", "The gradients are those of the magnetic state, whose order, uneven filling of the orbitals or slight distortion can give a site a gradient or an asymmetry that the structure's symmetry forbids. Where it makes a site's atoms differ, the largest is given. An NQR line leaves out the hyperfine field of that order, which would split it.", "The remaining notes are on the crystal's structure and ground state.", "r²SCAN can give a metal moments that are too large, or that the real one lacks, and can choose the wrong order.", "r²SCAN's large moments on V made several metals' volumes over 5% too large in our tests."], "caution": "Some of these results are doubtful; see the notes after them.", "values": {"sites": {"V": {"Vzz_1e21_V_per_m2": -3.76, "asymmetry": 0.97, "isotope": "51V", "quadrupole_coupling_size_MHz": 4.72, "highest_NQR_line_MHz": 0.91}, "Al": {"Vzz_1e21_V_per_m2": -2.51, "asymmetry": 0.39, "Vzz_axis": "along c", "isotope": "27Al", "quadrupole_coupling_size_MHz": 8.89, "highest_NQR_line_MHz": 2.59}}}, "structure": {"cell": {"a": 3.479, "b": 4.114, "c": 4.062}, "sites": [["V", "2a", 0, 0, 0], ["Al", "2c", 0.5, 0, 0.5]], "relaxed_in": "r²SCAN", "starting_structure": "a calculated one from the Materials Project"}, "ground_state": {"method": "r²SCAN", "program": "dft", "energy_above_hull_meV_per_atom": 40, "magnetic_order": "antiferromagnetic"}, "notes_on_the_results": {"notes": ["By Löwdin's projections, Al's p orbital along the axis of Vzz holds 0.99 electrons, and the two across it 0.75 each on average. These counts move charge from anions to cations, so they compare only between sites with like neighbours, and to about 0.03 electron. In our tests such counts followed large changes of a gradient, but not always those of about 10%.", "At V, a coarser mesh of k-points may change the gradient by up to a quarter, or by 0.04 × 10²¹ V/m² where it is small.", "Where the asymmetry is near 1, Vzz's sign and axis say little.", "The remaining notes are on the crystal's structure and ground state.", "The crystal lies 40 meV per atom above another structure of this formula, one from OQMD in space group P2_1/m."]}, "run_times": {"this_property": ["r²SCAN single point with electric field gradients, 2 runs (4 atoms, spin-polarised): 28 s (6,912 k-points) and 78 s (18,375 k-points) on 16 vCPUs (AMD EPYC).", "r²SCAN single point (4 atoms, 4,704 k-points, spin-polarised): 24 s on 16 vCPUs (AMD EPYC).", "Together these used 35 vCPU-minutes."]}}